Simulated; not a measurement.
{"formula": "Sr2Ta2O7", "space_group": "Cmc2_1", "property": "thermal expansion", "method": {"name": "harmonic phonons by finite displacements in r²SCAN", "program": "Our DFT code for the forces and phonopy 4.13 for the interpolation, with our own scripts for the force constants and sums", "known_error": "In our tests of r²SCAN, 11 of 136 crystals with a measured structure had an imaginary mode, and in 7 crystals whose lowest mode was at 20i to 73i cm⁻¹, VASP's lay within 9 cm⁻¹ of it."}, "notes": ["Wavevectors q are in the reciprocal axes of the conventional cell.", "The values leave out spin–orbit coupling.", "The remaining notes are on the crystal's structure and ground state.", "In a wide-gap oxide of Ti, V, Nb, Ta, Mo or W, the gap in r²SCAN is typically 0 to 15% below the measured edge of absorption, by our tests."], "caution": "Some of these results are doubtful; see the notes after them.", "values": {"mean_linear_expansion_at_300_K_1e-6_per_K": null}, "structure": {"cell": {"a": 3.959, "b": 27.291, "c": 5.7}, "sites": [["Sr", "4a", 0, 0.0533, 0], ["Sr", "4a", 0, 0.2133, 0.4838], ["Ta", "4a", 0, 0.3402, 0.4919], ["Ta", "4a", 0, 0.4449, 0.9975], ["O", "4a", 0, 0.0471, 0.501], ["O", "4a", 0, 0.1494, 0.998], ["O", "4a", 0, 0.292, 0.7234], ["O", "4a", 0, 0.2954, 0.2471], ["O", "4a", 0, 0.3985, 0.7513], ["O", "4a", 0, 0.403, 0.2668], ["O", "4a", 0, 0.4979, 0.7413]], "relaxed_in": "r²SCAN", "starting_structure": "a calculated one from the Materials Project"}, "ground_state": {"method": "r²SCAN", "program": "our DFT code", "energy_above_hull_meV_per_atom": 0, "magnetic_order": "none"}, "notes_on_the_results": {"notes": ["No expansion was calculated, since the quasi-harmonic approximation needs every phonon to be real.", "There are imaginary modes at 1 of the 12 wavevectors that were calculated. The lowest calculated mode is 68i cm⁻¹ at q = (1/2, 1/2, 0). It has 91% of its kinetic energy on O. O moves furthest. So the crystal would distort at 0 K, unless zero-point motion prevents it. Heat can make such a structure stable, which harmonic phonons can't show."]}, "run_times": {"this_property": ["Our DFT code, r²SCAN single point (22 atoms, 48 k-points): 26 s on 4 vCPUs (AMD EPYC).", "Our DFT code, r²SCAN single point, 327 runs: from 7 s (22 atoms, 48 k-points) to 2.4 min (132 atoms, 8 k-points) on 16 vCPUs, summing to 3.9 h.", "Our DFT code, r²SCAN DFPT permittivity and Born charges with their ground state (22 atoms, 40 k-points, further k-points of its own for the field's response): 29 s on 16 vCPUs (AMD EPYC).", "phonopy, phonon spectrum and thermal properties from given force constants (22 atoms): 15 s on 4 vCPUs (Intel Xeon).", "phonopy, phonon density of states from given force constants (22 atoms): 6 s on 4 vCPUs (Intel Xeon).", "Together these used 62 vCPU-hours."]}}